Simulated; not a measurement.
{"formula": "NaCa2HgF8", "space_group": "Pmmm", "property": "effective masses", "method": {"name": "r²SCAN without spin–orbit coupling or phonons, as the bare bands' conductivity masses, averaged over each edge's carriers at 300 K", "program": "The DFT code and BoltzTraP2 26.3.1"}, "notes": ["A carrier's mass is the harmonic mean over directions.", "The distance to the next band is the least at one k-point, among the states within 0.1 eV of the edge.", "Spin–orbit coupling on its heavy atoms can change the masses markedly.", "The moments are held in their order, which a real crystal may have lost at 300 K. Another order, even of nearly the same energy, can halve or double a heavy mass.", "Values are capped at 50 mₑ. A heavier mass is only rough, and the interpolation's noise can make it far too light.", "The remaining notes are on the crystal's structure and ground state.", "r²SCAN can choose the wrong magnetic order, or give one to a crystal that really has none."], "caution": "Some of these results are doubtful; see the notes after them.", "values": {"electron_mass_mₑ": 24, "electron_masses_by_direction_mₑ": {"along b": 16, "along c": 18, "along a": "over 50"}, "electron_density_of_states_mass_mₑ": 17, "effective_density_of_conduction_states_at_300_K_per_cm3": 1.8e+21, "distance_to_the_next_conduction_band_of_its_spin_eV": 4.23, "hole_mass_mₑ": 3.1, "hole_masses_by_direction_mₑ": {"along b": 1.0, "along c": "over 50", "along a": "over 50"}, "hole_density_of_states_mass_mₑ": 13, "effective_density_of_valence_states_at_300_K_per_cm3": 1.2e+21, "distance_to_the_next_valence_band_of_its_spin_eV": 0.11}, "structure": {"cell": {"a": 4.066, "b": 5.441, "c": 7.346}, "sites": [["Na", "1a", 0, 0, 0], ["Ca", "2t", 0.5, 0.5, 0.2464], ["Hg", "1c", 0, 0, 0.5], ["F", "2o", 0.5, 0.2545, 0], ["F", "2p", 0.5, 0.2517, 0.5], ["F", "4u", 0, 0.2516, 0.2714]], "relaxed_in": "r²SCAN", "starting_structure": "a calculated one from the Alexandria database"}, "ground_state": {"method": "r²SCAN", "program": "dft", "energy_above_hull_meV_per_atom": 68, "magnetic_order": "antiferromagnetic"}, "notes_on_the_results": {"notes": ["Electrons: 16.0 mₑ along b, 18.1 along c and 140 along a, with a harmonic mean of 24.0. Their density-of-states mass, with all bands and valleys, is 17.0 mₑ. At the edge's own wavevector, the next band of its spin lies 4.89 eV higher. Among the states within 0.1 eV of the edge, that vertical distance falls to about 4.23 eV.", "Holes: 1.02 mₑ along b, 220 along c and over 1700 along a, with a harmonic mean of 3.05. Their density-of-states mass, with all bands and valleys, is 13.0 mₑ. At the edge's own wavevector, the next band of its spin lies 0.33 eV lower. Among the states within 0.1 eV of the edge, that vertical distance falls to about 0.11 eV.", "The gap of these bands, 0.22 eV, is well under HSE06's, 1.26, so their edges may be other states than the real ones, or have other shapes.", "The magnetic cell is twice as large as the crystal's primitive cell. That folds the bands, so the next band can be the same one, brought from another wavevector.", "The remaining notes are on the crystal's structure and ground state.", "In r²SCAN, a gap as narrow as this crystal's is often half the real one, or less."], "on_the_method": {"known_error": "We have no test on magnets or on bands as narrow as its electrons' and holes', whose masses depend strongly on the functional, and whose real carriers often hop as small polarons."}}, "run_times": {"this_property": ["r²SCAN single point with band energies, 6 runs (24 atoms, 288 k-points, spin-polarised): from 31 s (bands at 2 k-points) to 2.6 min (bands at 320 k-points) on 16 vCPUs (Intel Xeon), summing to 11 min.", "BoltzTraP2, band interpolation and Boltzmann transport (24 atoms, 12 bands, 469 irreducible k-points): 5 s on 4 vCPUs (AMD EPYC).", "Together these used 2.9 vCPU-hours."]}}